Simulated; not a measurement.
{"formula": "Pb2ZrTiO6", "space_group": "R3m", "property": "point defect", "of": {"defect": "Ge on Ti's site"}, "method": {"name": "HSE06 supercell at one k-point, with the atoms relaxed from where r²SCAN left them after a search in PBEsol, and corrected for its size, with r²SCAN's changes of energy in a larger supercell of 130 atoms", "program": "VASP 6.6.1, with our DFT code for the band gap and the permittivities, and pydefect 0.10.1 for the correction", "known_error": "This sort of defect wasn't checked systematically, but donors' levels deeper than 0.1 eV were 0.3 eV from measured ones on average, and anion vacancies' 0.5 eV; it binds localised holes less deeply than our study in r²SCAN, by up to 2 eV in the widest gaps; those tests had no larger supercell and no relaxation in the hybrid. This method failed a later check on impurities of many sorts, though it would have passed without the cases in Ge. It missed 11 of 52 measured levels, and we allowed at most a fifth. With each missed one put at a band edge, it was off by 17% of the gap on average, and a guess of mid-gap by 24%. That leaves out 54 more, which it hadn't settled or hadn't been run for. Of the 33 in hosts other than Ge it missed 2, and was off by 9%, against that guess's 24%."}, "notes": ["Charges from +2 to −2 were calculated, in a supercell of 60 atoms whose images lie 10.0 Å apart. There, at one mean-value k-point, away from Γ, VASP relaxed 26 defect structures with PBEsol, and then, with r²SCAN, the best at each charge that the defect held. A relaxation stops, often at its first step in the second functional, once it is predicted to gain under 4 meV more in the first or 8 meV in the second, and that gain is counted. One that runs out of steps may have up to 50 meV left. The size correction (after Kumagai and Oba) uses a static permittivity of 30 to 171 by axis.", "An electron that might trap itself beside it wasn't sought. This Ge has no valence electron left to give once the defect's charge is 0, so at +2 the further holes are on the host's atoms. Only the nearest neighbours are listed, so longer bonds may be left out.", "In such a compound of Pb and Ti, HSE06's gap may be too wide as well as too narrow, and the levels' depths err with it.", "The remaining notes are on the crystal's structure and ground state.", "In a wide-gap oxide of Ti, V, Nb, Ta, Mo or W, the gap in r²SCAN is typically 0 to 15% below the measured edge of absorption, by our tests."], "caution": "Some of these results are doubtful; see the notes after them.", "values": {"host_band_gap_eV": 3.9, "stable_charges": null, "transition_levels": [{"charges": "+2/0", "above_valence_band_eV": null, "below_conduction_band_eV": null}, {"charges": "0/-2", "above_valence_band_eV": null, "below_conduction_band_eV": null}]}, "structure": {"cell": {"a": 5.735, "c": 14.245}, "sites": [["Pb", "3a", 0, 0, 0], ["Pb", "3a", 0, 0, 0.4975], ["Zr", "3a", 0, 0, 0.7296], ["Ti", "3a", 0, 0, 0.2297], ["O", "9b", 0.1667, 0.8333, 0.2936], ["O", "9b", 0.1768, 0.8232, 0.7987]], "relaxed_in": "r²SCAN", "starting_structure": "a calculated one from the Materials Project"}, "ground_state": {"method": "r²SCAN", "program": "our DFT code", "energy_above_hull_meV_per_atom": 31, "magnetic_order": "none"}, "notes_on_the_results": {"notes": ["VASP then relaxed the perfect cell and four of the defect's structures in HSE06, on the same lattice. The perfect cell's atoms moved by up to 0.03 Å, which gained 0.04 eV, and the defect's structures were given the same moves beforehand. The valence-band top is the perfect cell's highest level, moved by r²SCAN's step from its k-point to the true top. The gap of 3.90 eV is HSE06's by our DFT code on r²SCAN's structure, plus the 0.02 eV by which relaxing widened it at the cell's k-point. These values leave out spin–orbit coupling, which narrows the ground state's gap by 0.04 eV.", "The study in r²SCAN has these doubts. At a charge of −2, but for the move of the conduction-band bottom to HSE06's, electrons are bound hardly more deeply than in the perfect crystal, if at all, and may lie on the host. So that charge isn't counted. Whether a charge more negative than 0 is stable isn't known, since that turns on an energy that this method can't give. The hybrid started only from its structures, so a level beside a charge of −2 isn't settled here either.", "With r²SCAN, VASP also relaxed the states that are stable or nearly so in a larger supercell, of 130 atoms whose images lie 12.8 Å apart, and corrected them likewise. That changed their energies by 0.00 eV at +1, +0.01 eV at 0 and −0.08 eV at −2. HSE06 wasn't run in that cell, and its energies at those charges are given the same changes.", "As the Fermi level rises through the gap, the defect's charge seems to go from +2 to 0, then −2. (+2/0) isn't settled, and came out 0.03 eV above the valence-band top and 3.87 eV below the conduction-band bottom. It takes more than one electron at once, but there the charge +1 lies 0.08 eV higher, so near that a negative U isn't shown. (0/−2) isn't settled: at a charge of −1, its hole might trap itself in so polar a crystal, and no distortion that would trap it was calculated. Whatever that state's energy, the charges 0 and −2 cross 3.66 eV above the valence-band top and 0.24 eV below the conduction-band bottom. The charge of 0 may not be stable at all, since the state at a charge of −1 may lie lower.", "Counting from the valence-band top, the study from r²SCAN's energies, in HSE06's gap of 3.88 eV on r²SCAN's structure, has (+1/0) at 0.08 eV; (0/−2) unsettled at 3.77 eV. That study's energy at a charge of +1 isn't plain r²SCAN's, whose self-interaction tends to spread a carrier. The trapped hole's energy is taken from its orbital, as calculated in the same structure without that carrier. Not all of that study's levels are settled.", "At a charge of 0, it has 6 O at 1.89 to 1.99 Å, where Ti had 6 O at 1.88 to 2.10 Å. At a charge of −2, it has 5 O at 2.00 to 2.43 Å, where Ti had 6 O at 1.88 to 2.10 Å (of which 1 O is now 2.54 Å away). At a charge of +2, it has 6 O at 1.79 to 2.17 Å, where Ti had 6 O at 1.88 to 2.10 Å, and lies 0.4 Å off the site, and one O atom has moved 1.0 Å off its site, and two O have formed a bond of 1.49 Å.", "The defect's own relaxation in HSE06 gained 0.07 eV at +2, 0.11 eV at +1, 0.03 eV at 0 and 0.10 eV at −2.", "That near the valence-band top, and at so high a charge, (+2/0) may not lie in the gap at all, given the error of the correction for the cell's size.", "This defect has settled charges or levels only in r²SCAN, so no other functional confirms them.", "The remaining notes are on the crystal's structure and ground state.", "Another structure of this formula, one from the Materials Project in space group P4mm, lies 10 meV per atom below the crystal."]}, "run_times": {"this_property": ["Our DFT code, r²SCAN single point (10 atoms, 4×4×4 k-mesh): 6 s on 4 vCPUs (AMD EPYC).", "Our DFT code, HSE06 single point with band energies (10 atoms, 50 k-points, bands at 3 k-points): 34 s on 16 vCPUs (AMD EPYC).", "Our DFT code, r²SCAN single point with band energies (10 atoms, 5×5×5 k-mesh, bands at 4 k-points): 7 s on 4 vCPUs (AMD EPYC).", "Our DFT code, r²SCAN DFPT Γ-point phonons, permittivity and Born charges with their ground state (10 atoms, 4×4×4 k-mesh, further k-points of its own for the field's response): 17 s on 16 vCPUs (AMD EPYC).", "Our DFT code, r²SCAN DFPT Γ-point phonons with their ground state (10 atoms, 320 k-points): 36 s on 16 vCPUs (AMD EPYC).", "pydefect, finite-size charge corrections, 34 runs: 2 to 7 s each on 4 vCPUs, summing to 97 s.", "Its runs, timed or not, include those on the perfect crystal, and the semilocal search for the defect's structures."]}}